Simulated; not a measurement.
{"formula": "MnS2", "space_group": "Fd-3m", "property": "optical response and colour of a metal", "method": {"name": "r²SCAN", "program": "dft", "known_error": "In our tests on 21 metals, its reflectance near 633 nm missed the measured one by 4 percentage points in the median, but by 19 to 28 in copper, TiN and AuAl₂, and in an earlier test by 38 in VN."}, "notes": ["The spectrum is that of independent particles, without local fields or spin–orbit coupling. The free electrons' damping isn't calculated, but taken as 0.1 eV. The transitions between bands are smeared by 0.1 eV, and their lifetimes, which would smooth peaks and dips, are left out.", "A reflectance is a flat surface's at normal incidence, and the colour is that of its mirror reflection in daylight. They and ε are means over polarisations. The film is free-standing and has that mean ε, and the sunlight is AM1.5G. The sphere is far smaller than the wavelength, and a value for a range is a mean over photon energy. The dip is the lowest clear local minimum from 390 to 750 nm, and its place is only rough.", "These are the figures of the magnetic order that is given, and can change much with that order. The plasma energy and colour can be far off if the moments are false.", "The remaining notes are on the crystal's structure and ground state.", "r²SCAN can give a metal moments that are too large, or that the real one lacks, and can choose the wrong order.", "r²SCAN's large moments on Mn made several metals' volumes over 5% too large in our tests."], "caution": "Some of these results are doubtful; see the notes after them.", "values": {"unscreened_plasma_energy_of_free_electrons_eV": null, "lowest_plasmon_eV": null, "interband_onset_eV": null, "reflectance_percent": {"450 nm": 39, "550 nm": 43, "633 nm": 48, "650 nm": 49}, "permittivity_at_633_nm": {"ε1": 5.2, "ε2": 18}, "dip_in_reflectance": {"wavelength_nm": 470, "reflectance_percent": 37}, "interband_ε2": {"0.5 eV": 1.5, "0.75 eV": 1.6, "1 eV": 4.7, "1.25 eV": 10, "1.5 eV": 20, "2 eV": 16, "3 eV": 11, "5 eV": 5.7}, "colour_CIELAB": {"L*": 72, "a*": 0, "b*": 6, "C*": 6}, "sunlight_absorbed_by_an_opaque_piece_percent": 56, "daylight_through_a_10_nm_film_percent": 31, "absorption_of_a_small_sphere_in_water_um2_per_um3": {"400 to 700 nm": 15, "700 to 1350 nm": 2.6}, "mean_interband_ε2_from_800_to_2500_nm": 7.5}, "structure": {"origin_choice": 2, "cell": {"a": 9.627}, "sites": [["Mn", "16c", 0, 0, 0], ["S", "32e", 0.2435, 0.2435, 0.2435]], "relaxed_in": "r²SCAN", "starting_structure": "a calculated one from the Materials Project"}, "ground_state": {"method": "r²SCAN", "program": "dft", "energy_above_hull_meV_per_atom": 9, "magnetic_order": "ferromagnetic"}, "notes_on_the_results": {"notes": ["In this method it is a semimetal, whose few free carriers depend on how the Fermi level is smeared. Their plasma energy comes out about 0.2 eV, which is too rough to count as a value, and the plasmon gets none either.", "Up to 8 eV, the mean ε₂ of the transitions between bands has a local peak of 21 at 1.6 eV. It is already over 1 at 0.3 eV, the lowest energy that is looked at, so no onset is given.", "The absorption of a small sphere of it in water has no strong, clear peak between 0.5 and 5 eV, but rises to 64 μm² per μm³ by 5 eV. The sphere's plasmon needs ε₁ near −3.5 and a small ε₂.", "The remaining notes are on the crystal's structure and ground state.", "The crystal lies 9 meV per atom above another structure of this formula, one built by analogy with a form of VS₂, in space group P-3m1.", "The gap depends on the magnetic order: on the k-points of the final runs in r²SCAN, an order with opposed spins at +5.5 meV per Mn has a gap of about 0.4 eV, where the given order has none.", "The ground state's bands, in r²SCAN, touch or overlap only slightly, and that functional can close a real gap."]}, "run_times": {"this_property": ["r²SCAN single point with independent-particle optics (12 atoms, 8×8×8 k-mesh, 146 bands, k·p interpolation between the k-points, spin-polarised): 79 s on 4 vCPUs (AMD EPYC)."]}}